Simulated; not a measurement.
{"step": "SiI2OC(CH3)(CHC(CH3)(O))* → acac* + SiI2*", "abbreviations": {"acac": "acetylacetonate, C5H7O2"}, "face": "CoSi₂(111)", "about": "Part of a network of reactions for the thermal atomic layer deposition of CoSi2 on itself. The slab was cut from the crystal at rev-vdW-DF2's lattice (a = 5.349 Å), and is 10.7 Å thick, with its lowest 50% of atoms held and Si outermost. In rev-vdW-DF2 it had the lowest surface energy of 18 endings of 9 low-index faces that aren't polar, each in its smallest cell, at chemical potentials midway between those of the film's equilibria with its two neighbouring solids. In rev-vdW-DF2's tests of this slab with Cl, CO and an adatom, a finer k-mesh than the energies' moved an energy of adsorption by up to 0.02 eV (1.6%), a wider cell (where the site was the same) by 0.01 eV (1.2%), and more held layers by 0.09 eV (7.5%), where the percentages are of those energies' mean size.", "method": "Plane-wave PAW DFT in our DFT code. rev-vdW-DF2 made the structures and vibrations, from starts that learned potentials proposed, and r²SCAN+rVV10, optB88-vdW and RPBE are single points on those structures. optB88-vdW is close kin to rev-vdW-DF2, so their agreement shows little, and RPBE has no dispersion, so it binds large fragments too weakly. A star marks what is adsorbed. Each fragment is alone in its cell on a clean face, where a film that grows is crowded and rough. Energies are electronic, with no zero-point energy unless they say so. The slab is Co48Si96, with its lowest 72 atoms held, in a cell of 1.49 nm² by 27.5 Å, with a dipole correction. Its k-mesh is 2×2 shifted for structures and 3×3 shifted for energies, which are extrapolated from a Gaussian smearing of 0.2 eV. Each energy had a search for lower electronic states. rev-vdW-DF2's also tested for a magnet, and the other methods have spin only where it found one. Wavenumbers are with the slab held still, so by the reduced mass the stretch of a bond to one of its atoms is too low, by up to about half where that atom is much the lighter. Reactants and products are each at their lowest found, and apart, from runs that aren't among those timed here. Atoms count as bonded within 1.22 times the sum of their covalent radii plus 0.1 Å, and hollows of different stacking aren't told apart.", "search": "The learned potential PET-MAD began 18 scans and 40 guesses with the bonds half made, and refined the lowest, which it also tried at 24 other places. Another learned potential climbed from 32 copies of the lowest tops. DFT tried 3 of the lowest paths, and a lower one may exist. Moves between sites and conformers are taken to be faster than the step. One calculator jumped between all these structures, which is the likely cause of any warning on its trajectory's energy.", "known_errors": ["Against 15 barriers of small molecules on Ru, Rh, Ir and NiAl, derived from measurements (three are those of functionals that match molecular beams, one of them RPBE), the mean absolute error was 0.41 eV (46% of the mean size) in rev-vdW-DF2, 0.50 (55%) in r²SCAN+rVV10, 0.35 (39%) in optB88-vdW and 0.16 (18%) in RPBE. On average rev-vdW-DF2 put the 7 from the gas 0.56 eV (77%) too low, the 5 splittings on the surface 0.29 eV (31%) too low and the 3 recombinations 0.28 eV (22%) too high. In rev-vdW-DF2, 29 differences between them of over 0.2 eV (0.87 on average) were 58% off, and 86% had the right sign. So rev-vdW-DF2 missed our pass mark (0.2 eV and 25%, with differences under 50% off and 85% right in sign). RPBE met it. Trends between faces are barely tested. No measured case had a halogen, a precursor or a large ligand, or was on Mo or a silicide.", "A random 162 steps were searched again on PET-MAD alone, about three times as hard and from another seed. In rev-vdW-DF2 its top was over 0.1 eV lower (about 14% of a typical barrier) in 24, and that much higher in 11. Only 10 of the lower ones were converged saddles that lead to the products, and those were at most 0.5 eV lower.", "As a test of the program alone, VASP made r²SCAN+rVV10 single points on the same structures for 1099 steps of smaller fragments without spin. Its barriers differed from our DFT code's by a mean 0.004 eV (0.6% of their mean size), and by at most 0.03."], "outcome": "The top is a saddle that was converged on DFT's forces, with a negative curvature along its mode. DFT relaxations from its two sides gave the structures before and after it. Those could stop at 0.05 eV/Å, so either may be a shelf and no true minimum.", "top_above_the_reactants_eV": {"rev-vdW-DF2": 0.7, "r²SCAN+rVV10": 0.93, "optB88-vdW": 0.55, "RPBE": 0.32, "range": "0.61 eV, 98% of their mean size (0.38 eV without RPBE)"}, "reaction_energy_eV": {"rev-vdW-DF2": 0.53, "r²SCAN+rVV10": 0.64, "optB88-vdW": 0.41, "RPBE": -0.07, "range": "0.71 eV, 172% of their mean size (0.23 eV without RPBE)", "signs": "differ, but only by RPBE's"}, "rates": {"about": "By transition-state theory, at kT/h over the highest in free energy of the top and the two sides, with no tunnelling, diffusion or count of equivalent paths. Where two fragments meet, a constant is per site, and is to be multiplied by both coverages. The adsorbate's atoms vibrate harmonically on a rigid slab, with imaginary modes and those under 50 cm⁻¹ raised to that, which understates the entropy of what is loosely bound.", "°C": [200, 300, 400], "forward": {"rev-vdW-DF2_zero_point_change_to_the_top_eV": -0.04, "rev-vdW-DF2_prefactor_over_the_top_at_300_°C_per_s": "1.3e+14", "log10_rate_constant_per_s": {"rev-vdW-DF2": [7.1, 8.4, 9.3], "r²SCAN+rVV10": [4.5, 6.3, 7.5], "optB88-vdW": [8.6, 9.7, 10.4], "RPBE": [11.0, 11.6, 12.1], "range": [6.5, 5.3, 4.6], "range_without_RPBE": [4.1, 3.4, 2.9]}}, "backward": {"rev-vdW-DF2_zero_point_change_to_the_top_eV": -0.02, "rev-vdW-DF2_prefactor_over_the_top_at_300_°C_per_s": "1.2e+12", "log10_rate_constant_per_s": {"rev-vdW-DF2": [10.5, 10.8, 11.0], "r²SCAN+rVV10": [9.2, 9.7, 10.1], "optB88-vdW": [10.8, 11.0, 11.2], "RPBE": [8.1, 8.8, 9.3], "range": [2.7, 2.2, 1.9], "range_without_RPBE": [1.6, 1.3, 1.1]}}}, "in_rev-vdW-DF2": {"apart": {"SiI2OC(CH3)(CHC(CH3)(O))*": "O to 1 Si; C to 1 Co; C to 1 Si; Si to 1 Co and 3 Si; I to 1 Si (×2)", "acac*": "O to 1 Si (×2)", "SiI2*": "Si to 1 Co and 1 Si"}, "along_the_path": {"before": {"eV_against_the_top_on_the_structures_mesh": -0.39, "parting_O14–Si15_Å": 1.74, "bonded": "O to 1 Si; Si to 1 Co and 2 Si"}, "top": {"eV_against_the_top_on_the_structures_mesh": 0.0, "parting_O14–Si15_Å": 2.33, "bonded": "O to 1 Si (×2); Si to 1 Co and 2 Si"}, "after": {"eV_against_the_top_on_the_structures_mesh": -0.21, "parting_O14–Si15_Å": 3.09, "bonded": "O to 1 Si (×2); Si to 1 Co and 1 Si"}}, "at_the_top": {"bonds_to_the_slab_Å": {"O6–Si(s)": [1.75], "O14–Si(s)": [1.83], "Si15–Co(s)": [2.15], "Si15–Si(s)": [2.79, 2.79]}, "own_bonds_Å": {"C1–C5": 1.49, "C5–O6": 1.31, "C5–C7": 1.4, "C7–C9": 1.39, "C9–C10": 1.48, "C9–O14": 1.34, "Si15–I16": 2.51, "Si15–I17": 2.52}, "bader_charge_e": -0.85, "bader_charges_e": {"C1": 0.01, "C5": 0.7, "O6": -1.34, "C7": -0.01, "C9": 0.61, "C10": 0.01, "O14": -1.34, "Si15": 1.04, "I16": -0.4, "I17": -0.41}, "work_function_eV": {"clean": 5.15, "with_it": 4.27}, "d_band_centre_of_the_bonded_atoms_when_clean_eV": -1.25, "largest_move_of_a_slab_atom_Å": 0.26, "wavenumbers_cm-1": "120i 21 28 35 57 63 64 78 96 113 117 134 151 165 177 195 254 319 321 353 407 420 475 518 603 611 814 890 931 986 997 999 1010 1149 1243 1291 1339 1343 1355 1393 1398 1416 1443 1524 2879 2883 2947 2964 3049 3052 3100", "structure_Å": "C1 0.00 0.00 3.28; H2 -0.41 -0.65 2.48; H3 -0.72 0.09 4.10; H4 0.91 -0.50 3.65; C5 0.36 1.31 2.68; O6 1.19 1.29 1.68; C7 -0.17 2.52 3.16; H8 -0.89 2.44 3.97; C9 0.10 3.82 2.72; C10 -0.60 5.00 3.28; H11 -0.98 5.62 2.45; H12 0.12 5.64 3.82; H13 -1.42 4.72 3.95; O14 1.04 4.08 1.81; Si15 3.28 4.73 1.72; I16 4.14 3.05 3.36; I17 2.90 6.73 3.22; Si(s) 1.21 0.80 0.00; Si(s) 1.06 4.52 0.04; Co(s) 3.33 4.58 -0.43; Si(s) 4.51 6.54 -0.01"}}, "notes": ["Whatever has over nine atoms other than H is in a wider cell than the rest. Each energy is taken against its own cell's clean slab."], "run_times": ["a search for a fragment's poses with the learned potential PET-MAD (161 atoms): 2,089 s on 16 vCPUs (Intel Xeon).", "a search for a step's saddles with the learned potential PET-MAD (161 atoms): 4,062 s on 16 vCPUs (AMD EPYC).", "rev-vdW-DF2 search for a saddle and its ends in our DFT code, with the learned potential PET-MAD choosing the steps, 2 runs (161 atoms): 1,272 to 1,883 s each on 16 vCPUs (Intel Xeon).", "rev-vdW-DF2 relaxation of a slab in our DFT code (144 atoms): 66 s on 16 vCPUs (AMD EPYC).", "rev-vdW-DF2 single point on a slab in our DFT code, with a search for lower electronic states, 2 runs (144 atoms): 46 to 663 s each on 16 vCPUs (AMD EPYC).", "r²SCAN+rVV10 single point on a slab in our DFT code, with a search for lower electronic states, 2 runs (144 to 161 atoms): 306 to 345 s each on 16 vCPUs (AMD EPYC).", "optB88-vdW single point on a slab in our DFT code, with a search for lower electronic states, 2 runs (144 to 161 atoms): 99 to 118 s each on 16 vCPUs (AMD EPYC).", "RPBE single point on a slab in our DFT code, with a search for lower electronic states, 2 runs (144 to 161 atoms): 107 to 114 s each on 16 vCPUs (AMD EPYC, Intel Xeon).", "searches for saddles and their ends with a learned potential, and not DFT (161 atoms): 27 s on one shared H100.", "a run of our DFT code that needed more memory (161 atoms): 618 s on 16 vCPUs (AMD EPYC).", "rev-vdW-DF2 single point on a slab in our DFT code, with a search for lower electronic states (161 atoms): 279 s on 32 vCPUs (AMD EPYC).", "rev-vdW-DF2 force constants of an adsorbate by finite differences in our DFT code, 3 runs (161 atoms): 707 to 3,077 s each on 16 vCPUs (AMD EPYC, Intel Xeon)."]}